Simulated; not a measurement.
{"formula": "NiCo2S4", "space_group": "Fd-3m", "property": "surface energy and work function", "of": {"face": "(1 1 0)", "terminations": ["NiCoS2, with S at 1.53 Å beneath it as cut", "S, with Co at 0.12 Å beneath it as cut"]}, "method": {"name": "r²SCAN on a slab", "program": "dft", "known_error": "In our r²SCAN tests, work functions were 0.2 eV too low on average and up to 0.7 (37 faces of 16 crystals), and five elements' mean surface energies within 21% of measurement; compounds' are untested."}, "notes": ["The slab has no spin, so any moment that Ni or Co would take up at the face is left out.", "The surface stress is rough: in our test on one face of a metal, it went from 0.8 to 1.9 N/m with the mesh and the thickness.", "The cut breaks 13.1 Co–S (2.24 Å) and 3.3 Ni–S (2.16 Å) bonds per nm², for the two new faces together.", "The slab's two sides differ, so its energy and stress are their means, and any pair of numbers is in the order of the terminations.", "The slab is bare and stoichiometric. A learned potential (PET-OMat) chose its cut and starting positions, from which r²SCAN relaxed it, with its middle held. A reconstruction may have been missed, and no other thickness was tried."], "values": {"mean_surface_energy_J_per_m2": 1.18, "work_function_eV": [5.4, 5.33], "mean_tensile_surface_stress_averaged_over_directions_N_per_m": 0.5, "outer_atoms_move_out_from_slab_middle_A": [{"S": 0.1, "Ni": -0.22, "Co": -0.26}, {"S": -0.03}]}, "structure": {"origin_choice": 2, "cell": {"a": 9.299}, "sites": [["Ni", "8a", 0.125, 0.125, 0.125], ["Co", "16d", 0.5, 0.5, 0.5], ["S", "32e", 0.259, 0.259, 0.259]], "relaxed_in": "r²SCAN", "starting_structure": "a calculated one from the Materials Project", "slab": {"atoms": 56, "thickness_A": 13.2, "surface_cell": {"a": 6.58, "b": 9.3, "gamma": 90.0}}}, "ground_state": {"method": "r²SCAN", "program": "dft", "energy_above_hull_meV_per_atom": 0, "magnetic_order": "none"}, "notes_on_the_results": {"notes": ["Relaxing forms new S–S bonds of 2.19 Å.", "Another cut of this face gives 1.18 J/m²."]}, "run_times": {"this_property": ["The learned potential PET-OMat, first guess at the structure, which DFT may not use (14 atoms): 12 s on 4 vCPUs (Intel Xeon).", "The learned potential PET-OMat, screening and relaxations of candidate slabs, 3 runs (at most 112 atoms): from 1.9 min (1 face) to 7.8 min (8 faces) on 16 vCPUs (Intel Xeon), summing to 12 min.", "r²SCAN relaxation in a fixed cell, 6 runs (cell with vacuum): from 24 s (28 atoms, 36 k-points, 5 steps) to 4.9 min (84 atoms, 18 k-points, 10 steps) on 16 vCPUs (Intel Xeon), summing to 13 min.", "r²SCAN single point, 8 runs: from 28 s (28 atoms, 81 k-points, cell with vacuum) to 4.0 min (84 atoms, 45 k-points, cell with vacuum) on 16 vCPUs (Intel Xeon), summing to 17 min.", "r²SCAN single point, 3 runs (14 atoms): from 97 s (1,053 k-points) to 3.0 min (1,080 k-points) on 4 vCPUs (Intel Xeon), summing to 6.4 min.", "Together these used 12 vCPU-hours.", "These runs were for 6 cuts of its faces together."]}}